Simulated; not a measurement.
{"formula": "Y2CoGeO6", "space_group": "P2_1/c", "property": "effective masses", "method": {"name": "r²SCAN+U without spin–orbit coupling or phonons, as the bare bands' conductivity masses, averaged over each edge's carriers at 300 K", "program": "The DFT code and BoltzTraP2 26.3.1"}, "notes": ["A carrier's mass is the harmonic mean over directions.", "The distance to the next band is the least at one k-point, among the states within 0.1 eV of the edge.", "The masses are averaged over magnetic domains.", "The moments are held in their order, which a real crystal may have lost at 300 K. Another order, even of nearly the same energy, can halve or double a heavy mass.", "Values are capped at 50 mₑ. A heavier mass is only rough, and the interpolation's noise can make it far too light.", "These masses can depend strongly on the U, and with the same U two codes differed by a quarter in one of our tests. Real carriers in such a crystal may hop as small polarons, which are left out.", "The remaining notes are on the crystal's structure and ground state.", "In our tests on oxides, the gap in r²SCAN with a U missed measured ones by 0.5 eV on average, and was about as often too wide as too narrow.", "r²SCAN+U can choose the wrong magnetic order, or give one to a crystal that really has none."], "caution": "Some of these results are doubtful; see the notes after them.", "values": {"electron_mass_mₑ": "over 50", "electron_masses_by_direction_mₑ": {"along b": "over 50", "at 7° from a": "over 50", "at 7° from the normal to the ab plane": "over 50"}, "electron_density_of_states_mass_mₑ": 26, "effective_density_of_conduction_states_at_300_K_per_cm3": 3.3e+21, "distance_to_the_next_conduction_band_of_its_spin_eV": 0.0, "hole_mass_mₑ": 3.6, "hole_masses_by_direction_mₑ": {"along b": 3.2, "at 5° from the normal to the ab plane": 3.2, "at 5° from a": 4.8}, "hole_density_of_states_mass_mₑ": 3.5, "effective_density_of_valence_states_at_300_K_per_cm3": 1.7e+20, "distance_to_the_next_valence_band_of_its_spin_eV": 0.03}, "structure": {"cell": {"a": 5.263, "b": 5.591, "c": 9.149, "beta": 124.62}, "sites": [["Y", "4e", 0.2293, 0.0707, 0.7493], ["Co", "2a", 0, 0, 0], ["Ge", "2d", 0.5, 0, 0.5], ["O", "4e", 0.1544, 0.1821, 0.4481], ["O", "4e", 0.2627, 0.7108, 0.4397], ["O", "4e", 0.3731, 0.0396, 0.2621]], "relaxed_in": "r²SCAN+U (U = 2.3 eV on Co)", "starting_structure": "a calculated one from the Alexandria database"}, "ground_state": {"method": "r²SCAN+U", "program": "dft", "energy_above_hull_meV_per_atom": 0, "magnetic_order": "antiferromagnetic"}, "notes_on_the_results": {"notes": ["Electrons: 79 mₑ along b, 90 at 7° from a and 120 at 7° from the normal to the ab plane, with a harmonic mean of 94. Their density-of-states mass, with all bands and valleys, is 26.0 mₑ. At the edge's own wavevector, the next band of its spin lies 0.05 eV higher. Among the states within 0.1 eV of the edge, that vertical distance falls to zero.", "The magnetic cell is twice as large as the crystal's primitive cell. That folds the bands, so the next band can be the same one, brought from another wavevector."], "on_the_method": {"known_error": "We have no test on magnets or on bands as narrow as its electrons' and holes', whose masses depend strongly on the functional and the U, and whose real carriers often hop as small polarons."}}, "run_times": {"this_property": ["r²SCAN+U single point with band energies, 6 runs (40 atoms, 96 k-points, spin-polarised): from 1.8 min (bands at 68 k-points) to 3.4 min (bands at 160 k-points) on 16 vCPUs (AMD EPYC), summing to 17 min.", "BoltzTraP2, band interpolation and Boltzmann transport (40 atoms, 16 bands, 324 irreducible k-points): 7 s on 4 vCPUs (AMD EPYC).", "Together these used 4.5 vCPU-hours."]}}